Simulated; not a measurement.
{"formula": "RuSe2", "space_group": "Pa-3", "property": "relaxed structure and ground state", "method": {"name": "r²SCANh", "program": "dft", "in_general": "The crystal is relaxed with density functional theory in a plane-wave PAW code, using r²SCANh, a hybrid of r²SCAN with a tenth of exact exchange, with spin. DFT starts from a learned potential's guess (PET-MAD or PET-OMat) where that lies near the starting structure, and from the starting structure too where the guess goes far. A few collinear magnetic orders are tried wherever a moment survives, and the relaxation keeps the starting symmetry unless such an order lowers it. All this is at 0 K, for perfectly ordered crystals, without zero-point energy, spin–orbit coupling, a Hubbard U or long-range dispersion forces. Here r²SCAN relaxes each crystal first and searches its magnetic orders. r²SCANh then relaxes it again on a coarser k-mesh, and its energy is corrected to the usual mesh by the change that r²SCAN shows between the two. That leaves an error of about 2 meV per atom in an insulator, and up to 20 in a metal. Where both functionals give a crystal no moments and a gap of over 0.15 eV, and r²SCAN shows that the coarser mesh displaces its structure, that is corrected in the same way."}, "values": {"volume_Å3_per_atom": 17.56, "density_g_per_cm3": 8.17, "formation_energy_eV_per_atom": -0.61, "band_gap_eV": 1.23, "least_direct_gap_eV": 1.48, "magnetic_order": "none"}, "structure": {"cell": {"a": 5.95}, "sites": [["Ru", "4a", 0, 0, 0], ["Se", "8c", 0.3815, 0.3815, 0.3815]], "relaxed_in": "r²SCANh", "starting_structure": "a measured one from the Crystallography Open Database", "before_relaxation": {"space_group": "Pa-3", "cell": {"a": 5.934}, "sites": [["Ru", "4a", 0, 0, 0], ["Se", "8c", 0.3807, 0.3807, 0.3807]]}}, "measured": ["Measured at an unlisted temperature: a = 5.934 Å (Lutz et al., Acta Crystallographica C, 1990; COD 9014395). The relaxed volume is 0.8% larger. In the measured cell, the relaxed fractional coordinates put every atom within 0.01 Å of its measured place."], "notes_on_the_results": {"notes": ["Relaxed RuSe₂: space group Pa-3, 12 atoms in the primitive cell, 17.56 Å³ per atom, 8.17 g/cm³", "Neighbours: Ru has 6 Se at 2.48 Å [RuSe₆ octahedron, angles 85 to 95°]. Se has 1 Se at 2.44 Å and 3 Ru at 2.48 Å.", "Formation energy: −0.610 eV per atom, from hcp Ru (space group P6_3/mmc) and trigonal Se (space group P3_121).", "Magnetism: no moments. No lower state with moments came from a search in r²SCAN, or from a start with high spins in r²SCANh.", "r²SCAN had relaxed the crystal to 17.74 Å³ per atom.", "Band gap (r²SCANh): 1.23 eV, indirect, from a point near k = (0.4, 0, 0) to Γ. The least direct gap is 1.48 eV, at Γ. On this structure r²SCAN's gap is 0.62 eV, and its least direct gap is 0.95 eV. Here k is in the reciprocal axes of the conventional cell."]}, "run_times": {"this_calculation": ["r²SCAN single point, 5 runs (12 atoms): from 6 s (256 k-points) to 10 s (54 k-points, spin-polarised) on 4 vCPUs, summing to 40 s.", "r²SCAN relaxation (12 atoms, 5×5×5 k-mesh, 5 steps): 10 s on 4 vCPUs (Intel Xeon).", "r²SCANh single point, 3 runs (12 atoms): from 21 s (54 k-points) to 49 s (54 k-points, spin-polarised) on 16 vCPUs, summing to 1.9 min.", "r²SCANh single point, 2 runs (12 atoms, 54 k-points): 25 s and 57 s (spin-polarised) on 16 vCPUs (AMD EPYC).", "PBEsol+U single point (12 atoms, 3×3×3 k-mesh, spin-polarised): 4 s on 4 vCPUs (Intel Xeon).", "r²SCANh relaxation (12 atoms, 54 k-points, 5 steps): 72 s on 16 vCPUs (AMD EPYC).", "r²SCAN single point with band energies, 2 runs (12 atoms, 108 k-points): 8 s (bands at 15 k-points) and 15 s (bands at 65 k-points) on 4 vCPUs (Intel Xeon).", "Together these used 77 vCPU-minutes."]}}